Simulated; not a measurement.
{"formula": "Y3Ag4MnS8", "space_group": "C2/m", "property": "refractive index and optical absorption", "method": {"name": "r²SCAN by independent particles, moved to HSE06's gap, without excitons, local fields, phonons or spin–orbit coupling", "program": "dft", "known_error": "We have no test on magnets, and in our tests on 54 other crystals with direct gaps over 1.2 eV, it missed the refractive index measured below the gap by 3% on average."}, "notes": ["HSE06 can hold up moments and open a false gap in a compound that is really a metal, as many with one d electron or a mixed valence are.", "The onsets share the error of HSE06's gap. In our tests on 44 magnetic insulators of 3d metals, HSE06 missed the measured gap, mostly an edge of absorption, by 0.7 eV on average, and was usually too wide.", "Coordinates of k are in the reciprocal axes of the conventional cell.", "The remaining notes are on the crystal's structure and ground state.", "r²SCAN can choose the wrong magnetic order, or give one to a crystal that really has none."], "caution": "Some of these results are doubtful; see the notes after them.", "structure": {"cell": {"a": 13.088, "b": 7.788, "c": 7.978, "beta": 124.53}, "sites": [["Ag", "2a", 0, 0, 0], ["Ag", "2b", 0, 0.5, 0], ["Ag", "4f", 0.25, 0.25, 0.5], ["Y", "2c", 0, 0, 0.5], ["Y", "4e", 0.25, 0.25, 0], ["Mn", "2d", 0, 0.5, 0.5], ["S", "4i", 0.2269, 0, 0.2166], ["S", "4i", 0.2509, 0, 0.763], ["S", "8j", 0.0028, 0.2804, 0.2898]], "relaxed_in": "r²SCAN", "starting_structure": "a calculated one from the Alexandria database"}, "values": {"refractive_index_at_long_wavelengths": 2.98, "electronic_permittivity": 8.87, "refractive_index_at_589_nm": 2.66, "refractive_index_at_589_nm_by_polarisation": {"at 8° from c": 2.41, "along b": 2.59, "nearly perpendicular to the bc plane": 2.98}, "birefringence_at_long_wavelengths": 0.379, "birefringence_at_589_nm": 0.566, "abbe_number": null, "onset_of_direct_absorption_at_1_per_μm_eV": 0.9, "onset_above_band_gap_eV": 0.37, "onset_of_direct_absorption_at_10_per_μm_eV": 1.32, "direct_absorption_at_589_nm_per_μm": 11, "efficiency_of_an_ideal_solar_cell_0.5_μm_thick_by_direct_absorption_percent": 13.2}, "ground_state": {"method": "r²SCAN", "program": "dft", "energy_above_hull_meV_per_atom": 55, "magnetic_order": "ferromagnetic"}, "notes_on_the_results": {"notes": ["Every transition is moved up by 0.36 eV, which makes the least direct gap 0.62 eV, as in HSE06. The band gap in HSE06 is 0.53 eV, and without phonons nothing is absorbed between the two. The calculated cell is nearly 4 copies of a smaller one, whose bands it folds together, so the least direct gap here may be an indirect gap of that smaller cell.", "The transition across r²SCAN's least direct gap, at the zone-boundary point k = (1, 0, −0.5) in this cell's folded zone, is weak: its Kane energy 2|p|²/m is 0.25 eV, as a mean over polarisations. The first transition at that point whose mean Kane energy is 1 eV or more lies 1.00 eV higher.", "Some polarisation reaches 1 per μm at 0.82 eV, and at 1.18 eV all of them do, a spread of 0.35 eV. The first polarisation lies along b and the last perpendicular to the bc plane, 90° apart.", "Up to 8 eV, the mean ε₂, smoothed by 0.1 eV, has peaks of 4.3 at 1.4 eV and 9.5 at 6.1 eV.", "Light of 589 nm lies above the direct gap, so the index there is the real part of a complex one, which we haven't tested and which can change fast with the wavelength. The mean index doesn't rise from 656 nm to 486, where it is 2.77 and 2.74, so it has no Abbe number.", "Sunlight (AM1.5G) offers 65.8 mA/cm² above the band gap of 0.53 eV, of which a film 500 nm thick on a mirror, with no reflection at its front, absorbs 54.5 by direct transitions. With only the radiative loss of a perfect absorber with that gap, a film's efficiency would be 13.2%. That is as uncertain as the absorption near the edge.", "The shift exceeds the gap that it corrects, so the strength of the absorption near the edge is uncertain. Where that absorption is strong, the index is uncertain too, even at long wavelengths. In a magnet one shift for all transitions is crude, and those within an ion's own shell, which colour many such crystals, are missing.", "The remaining notes are on the crystal's structure and ground state.", "The gap depends on the magnetic order: on the k-points of the final runs in r²SCAN, an order with opposed spins at +7.3 meV per Mn has a gap about 0.4 eV wider than the given order's.", "Calculated moments can open a gap as narrow as this crystal's in one that is really a metal, as r²SCAN's do in TaSe₂, though a real gap may also be wider."]}, "run_times": {"this_property": ["HSE06 single point with band energies, 3 runs (16 atoms, 3×3×3 k-mesh, spin-polarised): from 42 s to 54 s (both of those: bands at 6 k-points) on 16 vCPUs (AMD EPYC), summing to 2.4 min.", "PBEsol+U single point, 2 runs (16 atoms, 2×2×2 k-mesh, spin-polarised): 8 to 11 s each on 4 vCPUs (AMD EPYC).", "PBEsol+U search for the lowest filling of the orbitals (16 atoms, 2×2×2 k-mesh, spin-polarised, light settings): 8 s on 4 vCPUs (AMD EPYC).", "r²SCAN single point with independent-particle optics (16 atoms, 144 k-points, 72-point k-mesh for the optics, 172 bands, k·p interpolation between the k-points, spin-polarised): 66 s on 16 vCPUs (AMD EPYC).", "r²SCAN single point with independent-particle optics (16 atoms, 144 k-points, 1 k-point for the optics, 40 empty bands, spin-polarised): 59 s on 16 vCPUs (AMD EPYC).", "Together these used 73 vCPU-minutes."]}}